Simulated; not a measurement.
{"formula": "CaNi4Zn", "space_group": "F-43m", "property": "orbital make-up of the electronic states", "method": {"name": "r²SCAN, with Löwdin's projections of the states", "program": "our DFT code", "known_error": "In our tests on 61 crystals, our DFT code and VASP agreed within 0.05 eV on a centre and 1 point on a share nine times in ten, but another choice of orbitals often changes a share by 10 to 60% of itself, and typically moves a centre by 0.1 eV, or by 0.3 for an early metal's d and 0.7 for a metal's p."}, "notes": ["Our DFT code projects the states on free atoms' orbitals, made orthogonal by Löwdin's method, and our own script averages over energy, so counts and shares are approximate.", "A shell's centre is the mean energy of the middle 80% of its filled states, over all its element's atoms, and its marks are the means around their 10% and 90% points. Its count includes its share of the bonds, so a formally empty shell has one too.", "In our tests against measurement (in arXiv:1505.05245 and arXiv:2007.11150), r²SCAN put the d states of Zn and Cd 1.6 to 3.2 eV too high.", "Energies are from the Fermi level, and states are counted down to −12 eV, or −17 for Zn 3d. A shell may have gaps between its marks, so its centre is a mean and needn't be a level. Weight in a distant band can pull a mark far out, and the centre too.", "Densities of states are of both spins, and are converged to about 5%, except beside narrow peaks and in dips. Those at the Fermi level are averaged over about 0.1 eV, so beside a steep edge they take in its tail.", "The rest of the states lies in shells that aren't named, such as most elements' outer s, or in no orbital, as between the atoms. Most metals' empty p shells aren't projected on, so their neighbours' counts and shares take in part of that weight.", "The empty d shell of Ca is projected on for the shares, and not for the counts.", "The d shell of Ca is wide enough to take in part of the neighbours' states, so its weight at the Fermi level can be too high."], "caution": "The crystal's structure or ground state is in some doubt; see the notes after the results.", "structure": {"cell": {"a": 6.848}, "sites": [["Ca", "4a", 0, 0, 0], ["Ni", "16e", 0.624, 0.624, 0.624], ["Zn", "4c", 0.25, 0.25, 0.25]], "relaxed_in": "r²SCAN", "starting_structure": "a calculated one from the Alexandria database"}, "values": {"filled_shells": {"Ni 3d": {"electrons_per_atom": 9.0, "centre_eV": -1.76, "lower_mark_eV": -3.2, "upper_mark_eV": -0.5}, "Zn 3d": {"electrons_per_atom": 10.0, "centre_eV": -7.2, "lower_mark_eV": -7.3, "upper_mark_eV": -7.1}}, "states_at_the_fermi_level_per_eV_per_atom": 1.0, "mean_states_per_eV_per_atom_in_ranges_from_the_fermi_level": {"−1.5 to 0 eV": 1.88, "−0.3 to 0 eV": 0.98, "0 to 0.3 eV": 0.65, "0 to 1.5 eV": 0.51}, "shares_at_the_fermi_level_percent": {"Ni 3d": 79, "Ca 3d": 7, "the rest": 14}, "states_at_the_fermi_level_per_eV_per_atom_of_its_element": {"Ca 3d": 0.43, "Ni 3d": 1.19, "Zn 3d": 0.004}}, "ground_state": {"method": "r²SCAN", "program": "our DFT code", "energy_above_hull_meV_per_atom": 70, "magnetic_order": "ferromagnetic"}, "notes_on_the_results": {"notes": ["Within 1.5 eV of the Fermi level the density of states, per eV and atom and averaged over about 0.1 eV, is highest (3.19) at −1.05 eV. It stays above half of that from −2.43 to −0.43 eV, which reaches beyond those 1.5 eV. Within 1.5 eV of the Fermi level it is lowest (0.40) at +0.80 eV.", "The remaining notes are on the crystal's structure and ground state.", "The crystal lies 70 meV per atom above another structure of this formula, one built by analogy with a form of LaNi₄Zn, in space group P-6m2.", "DFT often gives a metal weak moments that the real one lacks, so this one's may not be real."]}, "run_times": {"this_property": ["Our DFT code, r²SCAN single point with density of states, 2 runs (6 atoms, 9×9×9 k-mesh, 17×17×17 k-mesh for the density of states, spin-polarised): 2.0 to 2.8 min each on 4 vCPUs (Intel Xeon).", "Of these, the runs added for the analysis of the shells (methods run: r²SCAN) used 11 vCPU-minutes.", "Of these, the runs added for the analysis of the Fermi level (methods run: r²SCAN) used 7.9 vCPU-minutes.", "A calculation may also rest on runs that weren't added for it."]}}